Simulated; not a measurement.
{"formula": "FePd6Cu", "space_group": "P4/mmm", "property": "magnetocrystalline anisotropy and orbital moments", "method": {"name": "r²SCAN with spin–orbit coupling, in the projected form, by second variation, summed by tetrahedra", "program": "dft", "known_error": "On 20 ferromagnetic metals in our tests, given their measured structures and orders, it had the measured easy direction for 16 and the anisotropy constant within a factor of two for 10, but another order can reverse its sign. r²SCAN has no unique form for spins that can tilt. On 60 random magnets with small cells, in the DFT code but with smearing, older PAW data and coarser k-meshes, the spin–orbit part in its multicollinear form, which we trust less, differed from the projected form's by a median of 21%, and had the other sign for 6. In the projected form, second variation came within 10% of self-consistent runs for 56 of the 58 of those that had both."}, "notes": ["The anisotropy is for 0 K, and includes the dipolar energy. We haven't tested the orbital moments against measurements.", "An element's sites are numbered as they come in the structure.", "The remaining notes are on the crystal's structure and ground state.", "r²SCAN puts the magnetic metals Cr, Fe and Co too low in energy beside many of their compounds, so one that has been made can seem unstable, most of all where that element is among its competing phases.", "r²SCAN can give a metal moments that are too large, or that the real one lacks, and can choose the wrong order."], "structure": {"cell": {"a": 3.857, "c": 7.673}, "sites": [["Fe", "1a", 0, 0, 0], ["Pd", "1c", 0.5, 0.5, 0], ["Pd", "1d", 0.5, 0.5, 0.5], ["Pd", "4i", 0, 0.5, 0.2479], ["Cu", "1b", 0, 0, 0.5]], "relaxed_in": "r²SCAN", "starting_structure": "a calculated one from the Alexandria database"}, "values": {"anisotropy_constant_MJ_per_m3": -0.31, "anisotropy_energy_meV_per_magnetic_atom": -0.22, "easy_plane_at_right_angles_to": "c", "direction_is_clear_of_the_k_point_error": true, "field_that_turns_it_out_of_the_plane_T": 1.5, "spin_magnetisation_T": 0.52, "orbital_moments_μB": {"spins along c": {"Fe": 0.069, "Pd1": 0.032, "Pd2": 0.032, "Pd3": 0.03, "Cu": 0.003}, "spins along a": {"Fe": 0.061, "Pd1": 0.029, "Pd2": 0.034, "Pd3": 0.031, "Cu": 0.003}}}, "ground_state": {"method": "r²SCAN", "program": "dft", "energy_above_hull_meV_per_atom": 25, "magnetic_order": "ferromagnetic"}, "notes_on_the_results": {"notes": ["Spin–orbit coupling is added to the collinear state by second variation. In r²SCAN the spin moments within atomic spheres are Fe 3.54, Pd1 0.33, Pd2 0.26, Pd3 0.31 μB. The magnetic atoms are taken to be those of Fe.", "The spins lie in the plane at right angles to c. Along c they cost 0.220 meV per magnetic atom more, so K = −0.309 MJ/m³, to within about 0.089 from the k-points and how they are summed.", "In meV per magnetic atom, the energy along a less that along c is made of −0.190 from spin–orbit coupling in second variation with smearing, +0.013 from removing the smearing and −0.043 from the dipolar fields between the atoms (without a sample's shape). Half the change in each element's spin–orbit energy is Fe +0.074, Pd −0.237, Cu −0.019. That splits what two elements cause together equally between them, and would add up to the first part if second order were exact.", "Orbital moments are means over a site's atoms, projected on orthogonalised (Löwdin) atomic orbitals, in second variation, and positive where parallel to the atom's spin.", "As a magnet it has no easy axis, and so no magnetic hardness.", "The dipolar part is summed over the spin density of the run without spin–orbit coupling. It leaves out each atom's field on itself, taking an atom to be all the points that lie nearest to it.", "In its projected form, r²SCAN sees the spin density only along the direction that is being tested, so a tilt of the spins away from that direction has no exchange field.", "The finest k-mesh has 3,456 points. The directions' energies are summed on it by tetrahedra, which have no smearing but converge more slowly with the k-mesh. The density, the spin and orbital moments and the elements' shares have a Gaussian smearing of 0.1 eV. The PAW data and the cutoff, of 561 eV, are the defaults of the DFT code."]}, "run_times": {"this_property": ["r²SCAN single point (8 atoms, 432 k-points, spin-polarised): 40 s on 4 vCPUs (Intel Xeon).", "NumPy and SciPy, dipolar sum over the spin density: 6 s on 4 vCPUs (Intel Xeon).", "r²SCAN single point with force-theorem magnetic anisotropy, continued from the converged state (8 atoms, 432 k-points, 3,456-point k-mesh for the non-self-consistent bands, spin-polarised): 5.9 min on 4 vCPUs (Intel Xeon).", "Together these used 27 vCPU-minutes."]}}